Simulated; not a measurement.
{"formula": "Ag2AuF6", "space_group": "P2_1/c", "property": "relaxed structure and formation energy", "method": {"name": "r²SCAN", "program": "our DFT code", "known_error": "On oxides and halides in our tests, it missed measured formation enthalpies by 0.07 eV per atom and volumes by 1% on average. Its competing phases and elements may have used any of our builds. Put on one zero, their energies agreed within 0.13 meV per atom in nine of ten, but about one magnetic run in fifty ended in another state."}, "notes": ["The values with spin–orbit coupling rest on a further run, with no atom moved and the spins started along c. All the others leave it out. In our tests on six compounds, our DFT code and VASP differed by 0.01 eV per atom on average in the coupling's effect on the formation energy.", "The hull is built from a list of measured and predicted phases of these elements, in the same method. Most of those were relaxed by a learned potential and then loosely by DFT, which in a few left the potential's cell as it was.", "In our tests the cohesive energies of 22 transition metals missed by 0.4 eV per atom on average, and a compound carries its elements' errors in proportion.", "A label such as F1 counts that element's sites, in the structure's order.", "The formation energy is relative to fcc Ag, fcc Au and F₂ molecules.", "Our list of phases has no other structure of this formula, so none was compared.", "Without a U, r²SCAN can turn an insulating oxide or halide with moments into a metal.", "r²SCAN can give a metal moments that are too large, or that the real one lacks, and can choose the wrong order."], "caution": "Some of these results are doubtful; see the notes after them.", "values": {"formation_energy_eV_per_atom": -1.241, "energy_above_hull_meV_per_atom": 62, "cohesive_energy_eV_per_atom": 2.84, "band_gap_eV": 0.0, "states_at_fermi_level_per_eV_per_atom": 0.15, "unenhanced_sommerfeld_coefficient_mJ_per_K2_per_mol_of_atoms": 0.35, "density_g_per_cm3": 6.48, "volume_Å3_per_atom": 15.0, "magnetic_order": "ferromagnetic", "kind_of_order_is_decided_in_this_method": false, "net_moment_μB_per_formula_unit": 1.0, "formation_energy_with_spin_orbit_eV_per_atom": -1.254, "band_gap_with_spin_orbit_eV": 0.0, "states_at_fermi_level_with_spin_orbit_per_eV_per_atom": 0.15, "dimensions_of_bonding": 3, "is_polar": false, "nearest_neighbours_Å": {"Au–F": 1.94, "Ag–F": 2.17}, "neighbours": {"Ag": "6 F at 2.17 to 2.66 Å [1 more F at 2.95 Å]", "Au": "4 F (2 at 1.94 and 2 at 1.95 Å) [AuF₄ square]", "F1": "1 Au at 1.94 Å and 1 Ag at 2.41 Å (Au–F–Ag 116°)", "F2": "1 Au at 1.95 Å and 2 Ag at 2.24 and 2.66 Å", "F3": "3 Ag (1 at 2.17, 1 at 2.22 and 1 at 2.30 Å)"}, "shortest_distances_of_other_pairs_Å": {"Ag–Ag": 3.52, "Ag–Au": 3.7}, "lowest_mixture_of_other_formulas": [{"formula": "AgAuF4", "space_group": "I4/mcm", "share_of_atoms": 0.667, "formation_energy_eV_per_atom": -1.29, "structure_is_from": "the Materials Project"}, {"formula": "AgF2", "space_group": "Pbca", "share_of_atoms": 0.333, "formation_energy_eV_per_atom": -1.328, "structure_is_from": "the Materials Project"}], "energy_above_that_mixture_meV_per_atom": 62}, "structure": {"cell": {"a": 6.585, "b": 6.96, "c": 6.498, "beta": 114.92}, "sites": [["Ag", "4e", 0.3605, 0.0683, 0.6674], ["Au", "2a", 0, 0, 0], ["F", "4e", 0.0001, 0.2212, 0.4792], ["F", "4e", 0.2704, 0.5222, 0.4498], ["F", "4e", 0.42, 0.1545, 0.3769]], "relaxed_in": "r²SCAN", "before_relaxation": {"source": "a calculated one from the Alexandria database", "space_group": "P2_1/c", "cell": {"a": 6.684, "b": 7.452, "c": 6.504, "beta": 117.05}, "sites": [["Ag", "4e", 0.3777, 0.0855, 0.6747], ["Au", "2a", 0, 0, 0], ["F", "4e", 0.011, 0.235, 0.4932], ["F", "4e", 0.2632, 0.5137, 0.4354], ["F", "4e", 0.4611, 0.1578, 0.392]]}}, "notes_on_the_results": {"notes": ["DFT reaches this structure both by itself and after a learned potential has taken the relaxation's first steps. No distortion of lower symmetry was looked for, except any that an order of spins or orbitals brings, so the crystal may be unstable against one.", "The states at the Fermi level are averaged over about 0.1 eV. Its bands overlap so little that this average may be what gives it most of them, so they and the Sommerfeld coefficient are only rough.", "Through its 6 F, Ag shares edges with 2 Ag, and corners with 4 Ag (Ag–F–Ag 118 to 134°) and 3 Au. Through its 4 F, Au shares corners with 6 Ag.", "The magnetic order is undecided, since the lowest states are too close to rank with confidence.", "It has no gap, as the valence and conduction bands overlap, by at least 0.04 eV.", "With spin–orbit coupling it has no gap, as the valence and conduction bands, of both spins together, overlap by at least 0.03 eV. Without it there is none, as they overlap by at least 0.04 eV. The two overlaps come from different k-points, so a change in them needn't all be the coupling's."]}, "run_times": {"relaxation_and_ground_state": ["The learned potential PET-MAD, first guess at the structure, which DFT may not use (18 atoms): 13 s on 4 vCPUs (Intel Xeon).", "Our DFT code, r²SCAN single point, 2 runs (18 atoms, spin-polarised): 17 s (32 k-points) and 21 s (40 k-points) on 4 vCPUs (AMD EPYC).", "Our DFT code, r²SCAN single point, 16 runs: from 8 s (18 atoms, 5×5×5 k-mesh, light settings) to 90 s (36 atoms, 192 k-points, spin-polarised) on 16 vCPUs (AMD EPYC), summing to 6.0 min.", "Our DFT code, r²SCAN relaxation, 3 runs (18 atoms, spin-polarised): from 13 s (60 k-points, 2 steps) to 38 s (144 k-points, 11 steps) on 16 vCPUs (AMD EPYC), summing to 72 s.", "Our DFT code, r²SCAN single point with band energies, 4 runs (18 atoms, 384 k-points, spin-polarised): from 41 s (bands at 42 k-points) to 56 s (bands at 245 k-points) on 16 vCPUs (AMD EPYC), summing to 3.0 min.", "Our DFT code, r²SCAN single point with density of states (18 atoms, 72 k-points, 576-point k-mesh for the density of states, spin-polarised): 47 s on 16 vCPUs (AMD EPYC).", "Our DFT code, r²SCAN+SOC single point with density of states (18 atoms, 72 k-points, 576-point k-mesh for the density of states): 5.6 min on 16 vCPUs (AMD EPYC).", "Our DFT code, r²SCAN+SOC single point with band energies (18 atoms, 72 k-points, bands at 23 k-points): 48 s on 16 vCPUs (AMD EPYC).", "Together these used 4.7 vCPU-hours."]}}